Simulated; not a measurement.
{"material": "amorphous Y₀.₆Si₀.₄O₁.₇ on Ga₂AsP", "family": "amorphous insulators on silicon, germanium and other cubic channels", "design": {"channel": "Ga2AsP", "host": "Y", "guest": "Si", "share": 0.4, "nitrogen": 0}, "what": "one periodic stack of amorphous Y₀.₆Si₀.₄O₁.₇ and Ga₂AsP(001), with two interfaces", "formula": "Ga48Y28As20O92P20Si19", "method": "A stack is periodic, with two abrupt interfaces on Ga₂AsP(001), and has no native oxide, interlayer, hydrogen or fixed charge. Both of the channel's faces end in Ga. The insulator has just enough extra anions to take the electrons of the faces' cut bonds. The channel is an unstrained, ordered cell of eight atoms, and not a random alloy. The insulator was melted and quenched between the faces by the learned potential PET-MAD, with every mass set to 25 u, under restraints that keep the channel whole, its back bonds free of anions, the anions apart and the film unpolarised. Then r²SCAN relaxed it for up to about eight steps at one k-point, with the channel's inner planes held, and lined up the two sides by the potentials at their atoms. The insulator's edges are medians over 6 cells of the glass alone, which PET-MAD quenched and r²SCAN relaxed. They are from PBE0 with 1/ε∞ of exact exchange, in one snapshot of PET-MAD's zero-point and 300 K vibrations. The channel's edges are HSE06's at r²SCAN's lattice, with the valence edge raised as spin–orbit coupling raises r²SCAN's. The code is our DFT code, but for the channel's lattice and spin–orbit shift and the glass's ε∞, which are VASP's.", "check_against_measurements": {"summary": "This method failed its check, against internal photoemission from one group on 12 channels and photoemission from seven groups on silicon. Between channels, a change in the insulator's conduction edge over the channel's valence edge was 0.68 eV off (root mean square), where 0.5 was allowed and predicting no change gives 0.70. A change of insulator was 0.69 eV off for electrons, against 0.64, and 0.87 for holes, against 0.92. Without silica, both were about twice as far off as predicting no change. Against internal photoemission, the conduction edges of insulators other than silica lay 0.5 eV too low on silicon, on average, and 0.5 eV too high on germanium. Barriers for holes were 0.7 eV too high on average, and Al₂O₃'s and HfO₂'s on silicon 0.9 to 2.3 eV too high. Nine of the alloy channels weren't compared, SiGe among them. The channel's gap, which the barrier for electrons subtracts, is unchecked, as are the density, the permittivity and the bonds.", "properties": {}}, "caveats": ["The potential feels no long-range field, and it sets where the ions near the interface end up, and so the interface's dipole. Melting eight pairs again in r²SCAN moved their mean barriers by up to 0.7 eV, and the standard errors leave that out.", "A stack has a gap if r²SCAN gives it over 0.3 eV at its one k-point. The others are averaged in, and the mean is unsound if they are the majority.", "By our own rule, a cell is partly crystallised if its cations' strongest Bragg peak is over half a perfect crystal's. Glassy ones have 0.15 to 0.4 of it, and some lie between.", "The hybrid's gaps of these glasses can miss those of real films by about 2 eV either way. Silica's is 9.9 eV against a measured 8.9 (Afanas'ev and Stesmans, 2000)."], "this_stack": {"electron_barrier_ev": 1.721, "hole_barrier_ev": 3.369, "r2scan_gap_at_one_k_point_ev": 2.059}, "mean_of_all_stacks": {"electron_barrier_ev": 2.243, "hole_barrier_ev": 2.848, "percent_with_a_gap": 100.0}, "partly_crystallised": false, "strongest_bragg_peak_of_the_cations": 0.147, "mean_atom_of_the_channel_faces": {"bonds_to_insulator_anions": 2.0, "bonds_to_insulator_cations": 0.0, "bonds_along_the_face": 0.0, "share_with_under_four_bonds": 0.0}, "largest_force_left_ev_angstrom": 0.07, "quench_ps": 14.1, "structure_from_learned_potential": {"lattice_angstrom": [[11.115, 0.0, 0.0], [0.0, 11.115, 0.0], [0.0, 0.0, 31.491]], "sites_fractional": [["Ga", 0.9828, 0.9794, 0.4311], ["Ga", 0.2564, 0.2806, 0.4429], ["Ga", 0.976, 0.4719, 0.4444], ["Ga", 0.261, 0.7791, 0.434], ["Ga", 0.4713, 0.9632, 0.4384], ["Ga", 0.7571, 0.2701, 0.4552], ["Ga", 0.4972, 0.468, 0.4546], ["Ga", 0.746, 0.7708, 0.4369], ["P", 0.121, 0.3813, 0.3977], ["As", 0.3668, 0.1272, 0.4007], ["P", 0.125, 0.8796, 0.3896], ["As", 0.3827, 0.617, 0.4034], ["P", 0.6264, 0.371, 0.4048], ["As", 0.8635, 0.1356, 0.4018], ["P", 0.6169, 0.8769, 0.3925], ["As", 0.8736, 0.6232, 0.4002], ["Ga", 0.0035, 0.2499, 0.3544], ["Ga", 0.2483, 0.0085, 0.3512], ["Ga", 0.0023, 0.7434, 0.3524], ["Ga", 0.2489, 0.5059, 0.3549], ["Ga", 0.503, 0.2472, 0.3563], ["Ga", 0.7423, 0.0038, 0.3533], ["Ga", 0.5013, 0.7415, 0.3535], ["Ga", 0.7445, 0.4991, 0.3557], ["P", 0.125, 0.125, 0.3088], ["As", 0.375, 0.375, 0.3088], ["P", 0.125, 0.625, 0.3088], ["As", 0.375, 0.875, 0.3088], ["P", 0.625, 0.125, 0.3088], ["As", 0.875, 0.375, 0.3088], ["P", 0.625, 0.625, 0.3088], ["As", 0.875, 0.875, 0.3088], ["Ga", 0.0044, 0.0, 0.2647], ["Ga", 0.2456, 0.25, 0.2647], ["Ga", 0.0044, 0.5, 0.2647], ["Ga", 0.2456, 0.75, 0.2647], ["Ga", 0.5044, 0.0, 0.2647], ["Ga", 0.7456, 0.25, 0.2647], ["Ga", 0.5044, 0.5, 0.2647], ["Ga", 0.7456, 0.75, 0.2647], ["P", 0.125, 0.375, 0.2206], ["As", 0.375, 0.125, 0.2206], ["P", 0.125, 0.875, 0.2206], ["As", 0.375, 0.625, 0.2206], ["P", 0.625, 0.375, 0.2206], ["As", 0.875, 0.125, 0.2206], ["P", 0.625, 0.875, 0.2206], ["As", 0.875, 0.625, 0.2206], ["Ga", 0.0044, 0.25, 0.1765], ["Ga", 0.2456, 0.0, 0.1765], ["Ga", 0.0044, 0.75, 0.1765], ["Ga", 0.2456, 0.5, 0.1765], ["Ga", 0.5044, 0.25, 0.1765], ["Ga", 0.7456, 0.0, 0.1765], ["Ga", 0.5044, 0.75, 0.1765], ["Ga", 0.7456, 0.5, 0.1765], ["P", 0.125, 0.125, 0.1324], ["As", 0.375, 0.375, 0.1324], ["P", 0.125, 0.625, 0.1324], ["As", 0.375, 0.875, 0.1324], ["P", 0.625, 0.125, 0.1324], ["As", 0.875, 0.375, 0.1324], ["P", 0.625, 0.625, 0.1324], ["As", 0.875, 0.875, 0.1324], ["Ga", 0.005, 0.003, 0.0882], ["Ga", 0.2538, 0.2403, 0.0868], ["Ga", 0.0122, 0.4971, 0.0895], ["Ga", 0.252, 0.7396, 0.0884], ["Ga", 0.5079, 0.9991, 0.0871], ["Ga", 0.7448, 0.2471, 0.0861], ["Ga", 0.5092, 0.5008, 0.0876], ["Ga", 0.7468, 0.7455, 0.0886], ["P", 0.1304, 0.3705, 0.0458], ["As", 0.3862, 0.1194, 0.0388], ["P", 0.1325, 0.8735, 0.0488], ["As", 0.3804, 0.6167, 0.0406], ["P", 0.6286, 0.3791, 0.0417], ["As", 0.8764, 0.1218, 0.0394], ["P", 0.6266, 0.8666, 0.0438], ["As", 0.8877, 0.6246, 0.0458], ["Ga", 0.9923, 0.2746, 0.0007], ["Ga", 0.2591, 0.9702, 0.0002], ["Ga", 0.0017, 0.7687, 0.0047], ["Ga", 0.2759, 0.4551, 0.9994], ["Ga", 0.4975, 0.2707, 0.9934], ["Ga", 0.7696, 0.9641, 0.9996], ["Ga", 0.4791, 0.774, 0.9975], ["Ga", 0.7805, 0.4874, 0.0017], ["Y", 0.031, 0.3659, 0.5394], ["O", 0.3314, 0.4357, 0.6792], ["O", 0.1581, 0.028, 0.9592], ["O", 0.5152, 0.3493, 0.5961], ["O", 0.4776, 0.6767, 0.6798], ["O", 0.8709, 0.5131, 0.8617], ["O", 0.6566, 0.6177, 0.877], ["O", 0.1825, 0.0218, 0.879], ["Y", 0.5923, 0.6474, 0.7354], ["O", 0.314, 0.8249, 0.7269], ["Y", 0.0289, 0.9222, 0.9182], ["O", 0.5478, 0.1227, 0.8618], ["O", 0.5834, 0.4584, 0.7123], ["Y", 0.7229, 0.7592, 0.9242], ["O", 0.0544, 0.1793, 0.64], ["Y", 0.9713, 0.3698, 0.9058], ["O", 0.7693, 0.6643, 0.6985], ["O", 0.7695, 0.977, 0.8192], ["O", 0.9179, 0.7173, 0.6153], ["O", 0.3597, 0.2636, 0.8611], ["O", 0.0955, 0.751, 0.9551], ["O", 0.3983, 0.5743, 0.759], ["Y", 0.2259, 0.3051, 0.6396], ["Y", 0.8978, 0.1065, 0.6011], ["O", 0.2442, 0.7162, 0.8933], ["Si", 0.887, 0.9758, 0.7049], ["O", 0.1332, 0.7276, 0.4695], ["O", 0.6764, 0.2161, 0.5093], ["O", 0.0498, 0.6308, 0.8275], ["O", 0.9325, 0.9179, 0.5727], ["Y", 0.3975, 0.3852, 0.7454], ["O", 0.5704, 0.0342, 0.4761], ["Si", 0.1117, 0.1212, 0.5127], ["O", 0.0706, 0.2548, 0.9496], ["O", 0.9143, 0.6327, 0.7625], ["O", 0.9085, 0.9741, 0.6541], ["O", 0.7162, 0.8342, 0.6056], ["O", 0.2966, 0.5969, 0.5152], ["O", 0.9222, 0.1612, 0.8131], ["O", 0.9836, 0.4175, 0.7865], ["Si", 0.0973, 0.1092, 0.6833], ["O", 0.2424, 0.75, 0.641], ["O", 0.8841, 0.0438, 0.8884], ["O", 0.368, 0.8764, 0.97], ["O", 0.3397, 0.1563, 0.6159], ["O", 0.4205, 0.5817, 0.5863], ["O", 0.3224, 0.9359, 0.5895], ["O", 0.8773, 0.3699, 0.4787], ["O", 0.2276, 0.5448, 0.9552], ["O", 0.4678, 0.1184, 0.5492], ["Y", 0.3537, 0.9704, 0.7674], ["Si", 0.9026, 0.6929, 0.716], ["O", 0.7318, 0.57, 0.9547], ["O", 0.6501, 0.6934, 0.4729], ["O", 0.2326, 0.0929, 0.5393], ["Si", 0.0279, 0.5568, 0.7816], ["O", 0.7938, 0.3019, 0.8859], ["O", 0.823, 0.7366, 0.5389], ["Si", 0.9592, 0.6268, 0.8689], ["O", 0.2527, 0.8645, 0.821], ["Y", 0.7001, 0.3644, 0.5629], ["Y", 0.276, 0.6522, 0.8161], ["Y", 0.3791, 0.428, 0.5446], ["O", 0.5175, 0.8079, 0.5624], ["O", 0.0061, 0.1658, 0.5452], ["Y", 0.6927, 0.123, 0.907], ["Y", 0.5513, 0.1753, 0.6284], ["Si", 0.159, 0.6295, 0.5068], ["O", 0.8844, 0.3809, 0.974], ["O", 0.9897, 0.0803, 0.7196], ["O", 0.4619, 0.6915, 0.8396], ["O", 0.2417, 0.329, 0.79], ["Si", 0.1599, 0.9751, 0.8308], ["Y", 0.3647, 0.9169, 0.6643], ["Y", 0.8544, 0.5355, 0.6363], ["Y", 0.6291, 0.6573, 0.5365], ["O", 0.2004, 0.3789, 0.5769], ["O", 0.6609, 0.7615, 0.8032], ["Si", 0.4965, 0.2417, 0.8394], ["O", 0.0143, 0.9416, 0.8313], ["O", 0.4819, 0.2289, 0.7874], ["Y", 0.2855, 0.6413, 0.7031], ["Si", 0.6004, 0.9057, 0.5865], ["O", 0.891, 0.8632, 0.974], ["Si", 0.687, 0.3518, 0.7087], ["O", 0.7284, 0.2025, 0.6015], ["O", 0.6012, 0.2412, 0.6907], ["O", 0.175, 0.214, 0.7075], ["O", 0.068, 0.5183, 0.495], ["O", 0.6635, 0.0024, 0.5531], ["O", 0.8763, 0.8681, 0.4564], ["Si", 0.1637, 0.6444, 0.9279], ["Y", 0.9886, 0.8294, 0.5109], ["O", 0.4457, 0.043, 0.7118], ["Y", 0.5173, 0.518, 0.6395], ["O", 0.6094, 0.8777, 0.8727], ["O", 0.1409, 0.2406, 0.4851], ["O", 0.0496, 0.5687, 0.9058], ["Si", 0.6009, 0.6459, 0.8312], ["O", 0.7258, 0.2975, 0.7549], ["O", 0.2792, 0.4892, 0.8501], ["O", 0.561, 0.4764, 0.5115], ["O", 0.5379, 0.9743, 0.6259], ["O", 0.359, 0.8734, 0.4654], ["O", 0.5977, 0.2644, 0.9465], ["Y", 0.4201, 0.8148, 0.8991], ["Si", 0.5937, 0.0941, 0.5202], ["Y", 0.6577, 0.4327, 0.9109], ["O", 0.6845, 0.544, 0.5992], ["O", 0.9072, 0.7517, 0.8868], ["O", 0.1883, 0.0718, 0.7934], ["O", 0.9392, 0.8392, 0.7173], ["O", 0.7919, 0.3946, 0.6782], ["O", 0.3505, 0.3267, 0.971], ["Si", 0.8438, 0.8029, 0.584], ["O", 0.0075, 0.6406, 0.6845], ["Si", 0.6439, 0.8991, 0.8231], ["O", 0.69, 0.9708, 0.9494], ["Y", 0.3185, 0.7396, 0.5728], ["Y", 0.0726, 0.2305, 0.7731], ["Si", 0.2512, 0.3527, 0.8412], ["Y", 0.0586, 0.8162, 0.6496], ["Y", 0.611, 0.1084, 0.7457], ["O", 0.5345, 0.7317, 0.9444], ["O", 0.8918, 0.4091, 0.5828], ["O", 0.0648, 0.0055, 0.4859], ["Y", 0.2286, 0.1858, 0.9216], ["Y", 0.7733, 0.3877, 0.815], ["O", 0.1353, 0.2999, 0.8678], ["O", 0.3683, 0.3681, 0.4738], ["O", 0.1556, 0.5834, 0.7592], ["O", 0.1676, 0.9853, 0.6722], ["Si", 0.3394, 0.0713, 0.5728], ["O", 0.7584, 0.0037, 0.7227], ["O", 0.1189, 0.7082, 0.5488], ["O", 0.6386, 0.5413, 0.7973], ["O", 0.5441, 0.9603, 0.792], ["Si", 0.8971, 0.0352, 0.8367], ["O", 0.5837, 0.356, 0.8493]]}, "structure_after_r2scan": {"lattice_angstrom": [[11.115, 0.0, 0.0], [0.0, 11.115, 0.0], [0.0, 0.0, 31.491]], "sites_fractional": [["Ga", 0.9802, 0.9791, 0.4304], ["Ga", 0.2539, 0.2832, 0.4425], ["Ga", 0.9746, 0.4716, 0.4435], ["Ga", 0.2581, 0.7811, 0.4336], ["Ga", 0.4695, 0.9637, 0.4382], ["Ga", 0.7555, 0.2711, 0.4546], ["Ga", 0.4949, 0.4704, 0.4542], ["Ga", 0.7426, 0.7693, 0.437], ["P", 0.1199, 0.3827, 0.3968], ["As", 0.3654, 0.1287, 0.4013], ["P", 0.1234, 0.8809, 0.3889], ["As", 0.3802, 0.6181, 0.4037], ["P", 0.6246, 0.372, 0.4044], ["As", 0.8625, 0.1365, 0.4015], ["P", 0.6153, 0.8774, 0.3924], ["As", 0.8725, 0.6233, 0.4002], ["Ga", 0.0036, 0.2496, 0.3541], ["Ga", 0.2488, 0.0094, 0.3512], ["Ga", 0.0016, 0.7426, 0.3524], ["Ga", 0.2484, 0.5064, 0.3545], ["Ga", 0.503, 0.247, 0.3564], ["Ga", 0.742, 0.0038, 0.3533], ["Ga", 0.5004, 0.7408, 0.3535], ["Ga", 0.7435, 0.4987, 0.3556], ["P", 0.125, 0.125, 0.3088], ["As", 0.375, 0.375, 0.3088], ["P", 0.125, 0.625, 0.3088], ["As", 0.375, 0.875, 0.3088], ["P", 0.625, 0.125, 0.3088], ["As", 0.875, 0.375, 0.3088], ["P", 0.625, 0.625, 0.3088], ["As", 0.875, 0.875, 0.3088], ["Ga", 0.0044, 0.0, 0.2647], ["Ga", 0.2456, 0.25, 0.2647], ["Ga", 0.0044, 0.5, 0.2647], ["Ga", 0.2456, 0.75, 0.2647], ["Ga", 0.5044, 0.0, 0.2647], ["Ga", 0.7456, 0.25, 0.2647], ["Ga", 0.5044, 0.5, 0.2647], ["Ga", 0.7456, 0.75, 0.2647], ["P", 0.125, 0.375, 0.2206], ["As", 0.375, 0.125, 0.2206], ["P", 0.125, 0.875, 0.2206], ["As", 0.375, 0.625, 0.2206], ["P", 0.625, 0.375, 0.2206], ["As", 0.875, 0.125, 0.2206], ["P", 0.625, 0.875, 0.2206], ["As", 0.875, 0.625, 0.2206], ["Ga", 0.0044, 0.25, 0.1765], ["Ga", 0.2456, 0.0, 0.1765], ["Ga", 0.0044, 0.75, 0.1765], ["Ga", 0.2456, 0.5, 0.1765], ["Ga", 0.5044, 0.25, 0.1765], ["Ga", 0.7456, 0.0, 0.1765], ["Ga", 0.5044, 0.75, 0.1765], ["Ga", 0.7456, 0.5, 0.1765], ["P", 0.125, 0.125, 0.1324], ["As", 0.375, 0.375, 0.1324], ["P", 0.125, 0.625, 0.1324], ["As", 0.375, 0.875, 0.1324], ["P", 0.625, 0.125, 0.1324], ["As", 0.875, 0.375, 0.1324], ["P", 0.625, 0.625, 0.1324], ["As", 0.875, 0.875, 0.1324], ["Ga", 0.0043, 0.0039, 0.0881], ["Ga", 0.2522, 0.2414, 0.0866], ["Ga", 0.0111, 0.4981, 0.0894], ["Ga", 0.2505, 0.7405, 0.0883], ["Ga", 0.5069, 0.0001, 0.087], ["Ga", 0.7439, 0.2478, 0.0858], ["Ga", 0.5084, 0.5017, 0.0874], ["Ga", 0.7462, 0.7457, 0.0886], ["P", 0.1288, 0.3718, 0.0452], ["As", 0.3836, 0.1202, 0.0382], ["P", 0.1307, 0.8746, 0.0484], ["As", 0.3778, 0.6169, 0.0405], ["P", 0.627, 0.3801, 0.0412], ["As", 0.8754, 0.1224, 0.039], ["P", 0.6253, 0.8667, 0.0438], ["As", 0.886, 0.6255, 0.0453], ["Ga", 0.99, 0.2763, 0.0001], ["Ga", 0.2573, 0.9706, 0.9993], ["Ga", 0.9984, 0.7707, 0.0043], ["Ga", 0.2724, 0.4572, 0.9983], ["Ga", 0.4923, 0.2726, 0.9931], ["Ga", 0.7659, 0.9657, 0.9992], ["Ga", 0.4781, 0.7741, 0.9978], ["Ga", 0.7779, 0.4895, 0.0007], ["Y", 0.0251, 0.3699, 0.5387], ["O", 0.3264, 0.4413, 0.678], ["O", 0.1588, 0.0287, 0.9575], ["O", 0.5065, 0.3527, 0.5957], ["O", 0.4703, 0.6794, 0.6784], ["O", 0.8685, 0.519, 0.8605], ["O", 0.6531, 0.6263, 0.876], ["O", 0.1671, 0.0272, 0.8765], ["Y", 0.5847, 0.6562, 0.7342], ["O", 0.3078, 0.8356, 0.7238], ["Y", 0.0237, 0.9269, 0.9184], ["O", 0.5494, 0.1374, 0.8592], ["O", 0.5765, 0.4659, 0.7121], ["Y", 0.7222, 0.7631, 0.9242], ["O", 0.0444, 0.189, 0.6385], ["Y", 0.962, 0.374, 0.9056], ["O", 0.7626, 0.6707, 0.6977], ["O", 0.7563, 0.9905, 0.8189], ["O", 0.9101, 0.7209, 0.6137], ["O", 0.3525, 0.2686, 0.8597], ["O", 0.0922, 0.7541, 0.9547], ["O", 0.3922, 0.586, 0.7578], ["Y", 0.2217, 0.3096, 0.6387], ["Y", 0.8895, 0.1128, 0.5992], ["O", 0.2388, 0.7216, 0.8922], ["Si", 0.8751, 0.9845, 0.7033], ["O", 0.1289, 0.7305, 0.4686], ["O", 0.6728, 0.2189, 0.5087], ["O", 0.0472, 0.6359, 0.8266], ["O", 0.9256, 0.9213, 0.5719], ["Y", 0.3885, 0.3967, 0.7453], ["O", 0.5707, 0.0338, 0.4756], ["Si", 0.106, 0.1256, 0.5112], ["O", 0.0641, 0.2556, 0.9481], ["O", 0.9105, 0.6442, 0.7618], ["O", 0.8974, 0.9826, 0.6524], ["O", 0.7082, 0.8365, 0.6049], ["O", 0.2929, 0.6005, 0.5141], ["O", 0.9129, 0.1707, 0.8126], ["O", 0.9755, 0.4267, 0.7842], ["Si", 0.0849, 0.1186, 0.682], ["O", 0.2338, 0.7586, 0.6396], ["O", 0.8792, 0.0492, 0.8875], ["O", 0.3676, 0.8762, 0.97], ["O", 0.3343, 0.1585, 0.6147], ["O", 0.4193, 0.5871, 0.5845], ["O", 0.3144, 0.941, 0.5869], ["O", 0.8754, 0.371, 0.4776], ["O", 0.2311, 0.5521, 0.9542], ["O", 0.4634, 0.1222, 0.5476], ["Y", 0.3425, 0.9793, 0.7658], ["Si", 0.8953, 0.7016, 0.7151], ["O", 0.7321, 0.5724, 0.9531], ["O", 0.6442, 0.6907, 0.4721], ["O", 0.229, 0.1022, 0.5373], ["Si", 0.0226, 0.565, 0.7803], ["O", 0.7821, 0.311, 0.8855], ["O", 0.8144, 0.7413, 0.5376], ["Si", 0.9576, 0.6311, 0.8683], ["O", 0.2373, 0.8698, 0.8174], ["Y", 0.6918, 0.3688, 0.5621], ["Y", 0.2699, 0.6595, 0.8155], ["Y", 0.3738, 0.4315, 0.5438], ["O", 0.5106, 0.8141, 0.5611], ["O", 0.0005, 0.1696, 0.5437], ["Y", 0.6874, 0.128, 0.9067], ["Y", 0.5454, 0.1802, 0.6286], ["Si", 0.155, 0.6324, 0.5058], ["O", 0.8829, 0.3832, 0.9739], ["O", 0.9771, 0.0893, 0.7179], ["O", 0.4564, 0.6968, 0.8392], ["O", 0.2325, 0.3366, 0.7892], ["Si", 0.1457, 0.9805, 0.8282], ["Y", 0.3516, 0.9314, 0.6625], ["Y", 0.8466, 0.5396, 0.6351], ["Y", 0.6199, 0.6606, 0.5361], ["O", 0.1949, 0.3845, 0.5763], ["O", 0.6523, 0.7737, 0.8031], ["Si", 0.4904, 0.2549, 0.8383], ["O", 0.0002, 0.9482, 0.8267], ["O", 0.4751, 0.2439, 0.7863], ["Y", 0.2788, 0.6514, 0.7016], ["Si", 0.5934, 0.9102, 0.5861], ["O", 0.8871, 0.8649, 0.9736], ["Si", 0.6801, 0.3593, 0.7088], ["O", 0.7199, 0.2075, 0.6008], ["O", 0.5952, 0.2491, 0.6903], ["O", 0.1637, 0.2223, 0.7062], ["O", 0.0654, 0.5201, 0.4941], ["O", 0.6593, 0.0069, 0.5532], ["O", 0.8734, 0.8684, 0.4554], ["Si", 0.1608, 0.6485, 0.9273], ["Y", 0.9831, 0.8312, 0.5102], ["O", 0.4362, 0.0551, 0.7105], ["Y", 0.5096, 0.5213, 0.6392], ["O", 0.5978, 0.8883, 0.8727], ["O", 0.1335, 0.2444, 0.483], ["O", 0.0475, 0.5716, 0.9053], ["Si", 0.5961, 0.6551, 0.8304], ["O", 0.7188, 0.3056, 0.755], ["O", 0.2769, 0.495, 0.8489], ["O", 0.5574, 0.4772, 0.5112], ["O", 0.5298, 0.9793, 0.625], ["O", 0.3572, 0.8737, 0.4651], ["O", 0.5907, 0.2684, 0.9457], ["Y", 0.4184, 0.8113, 0.9004], ["Si", 0.5905, 0.097, 0.5195], ["Y", 0.6448, 0.4397, 0.9112], ["O", 0.6776, 0.5468, 0.5985], ["O", 0.9062, 0.7564, 0.8863], ["O", 0.177, 0.0797, 0.7917], ["O", 0.9284, 0.8487, 0.7157], ["O", 0.7854, 0.4018, 0.6782], ["O", 0.3456, 0.3283, 0.97], ["Si", 0.8357, 0.8069, 0.5828], ["O", 0.0008, 0.651, 0.6835], ["Si", 0.6315, 0.9108, 0.823], ["O", 0.6871, 0.9737, 0.9488], ["Y", 0.3124, 0.7435, 0.5726], ["Y", 0.0627, 0.2394, 0.7723], ["Si", 0.2439, 0.3591, 0.8405], ["Y", 0.0483, 0.8238, 0.6481], ["Y", 0.6017, 0.1185, 0.746], ["O", 0.5347, 0.7292, 0.9449], ["O", 0.8843, 0.4123, 0.5815], ["O", 0.0609, 0.0074, 0.4853], ["Y", 0.2213, 0.1888, 0.92], ["Y", 0.7649, 0.3974, 0.8153], ["O", 0.128, 0.3081, 0.867], ["O", 0.3658, 0.3704, 0.4733], ["O", 0.1506, 0.5898, 0.7577], ["O", 0.1549, 0.9947, 0.6706], ["Si", 0.3346, 0.0764, 0.5708], ["O", 0.7458, 0.0122, 0.7207], ["O", 0.1141, 0.7101, 0.5479], ["O", 0.635, 0.5529, 0.7958], ["O", 0.5318, 0.9699, 0.7914], ["Si", 0.8876, 0.0436, 0.8356], ["O", 0.572, 0.3728, 0.8485]]}, "definitions": "The barrier for holes is the channel's valence edge less the insulator's, and that for electrons is the insulator's conduction edge less the channel's. By our own rule, the glass's valence edge passes over one filled level for every 20 anions, which in oxides usually puts it 0.2 to 0.7 eV under the highest, and with nitrogen can put it further. Its conduction edge passes over up to as many empty levels that are spread over fewer than ten atoms.", "run_times": ["r²SCAN and HSE06 on the channel's crystal in our DFT code (8 atoms): 49 s on 16 vCPUs (AMD EPYC).", "melt, quench and vibrations of the glass with PET-MAD, 6 runs (108 atoms): 786 to 2,354 s each on 4 vCPUs (AMD EPYC, Intel Xeon).", "r²SCAN relaxation of the glass in our DFT code, 6 runs (108 atoms): 112 to 362 s each on 16 vCPUs (AMD EPYC, Intel Xeon).", "levels of the glass in our DFT code, once with HSE06 and twice with dielectric-dependent PBE0, 6 runs (108 atoms): 221 to 355 s each on 16 vCPUs (AMD EPYC, Intel Xeon).", "melt and quench of the insulator on the channel with PET-MAD, 10 runs (227 atoms): 873 to 2,017 s each on 16 vCPUs (AMD EPYC).", "r²SCAN relaxation of the stack in our DFT code, 10 runs (227 atoms): 156 to 413 s each on 16 vCPUs (AMD EPYC, Intel Xeon)."]}